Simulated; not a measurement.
{"material": "amorphous SiO₂/largely crystalline HfO₂ with an oxide layer of 75% Ba and 25% B", "family": "dipole layers between amorphous silica and largely crystalline hafnia", "design": {"dopant": "B", "codopant": "Ba", "share": 75}, "added_cations_1e14_per_cm2": {"B": 1.81, "Ba": 5.44}, "method": "Learned potentials made this structure. NEP89 quenched the two films, and PET-MAD relaxed them, and then, with every mass set to 25 u, melted the middle of the stack at 5000 K, held it at 3200 K for 4.5 ps, cooled it to 1400 K in 9 ps and then to 100 K, and relaxed it. r²SCAN at 500 eV (PAW, Γ point, dipole correction) then relaxed it for up to 12 steps, towards 0.12 eV/Å. Atoms tagged 0 stayed where the potentials put them, and those tagged 2 moved as one body. The undoped stacks' and crystalline oxides' values were calculated beforehand in the DFT code, with the same PAW files. A threshold shift is the vacuum step of a blank, which is the same stack with a layer of HfO₂, less this stack's.", "check_against_measurements": "This method missed its check: for six elements, differences between mean shifts were 0.32 V off, where 0.25 was allowed and predicting no change gives 0.44. That supports a large change's direction, and not its size. The other quantities are unchecked. No measured shift was compared for B. No measured shift was compared for Ba.", "limits": "There is no silicon channel, gate metal or fixed charge, and the layer was put at the interface by hand. The potentials have no explicit long-range electrostatics. PET-MAD's energies favour large dipoles more than r²SCAN's do, so it probably exaggerates differences between layers. The slab's free faces can set its gap. The melt's height is fixed by an assumed volume for each oxide, which the added thickness mostly repeats.", "note": "This is one small glass. Its step scatters from glass to glass by 0.6 to 1.2 V, depending on the layer, so only the mean of many is a prediction. A state's shares are as the DFT code divides it among the atoms, and another division would give other shares.", "zero_of_the_shifts": "The blank only adds HfO₂ to HfO₂, which should shift nothing, yet its vacuum step lies 0.26 ± 0.05 V from that of the stack with no layer, for an unknown cause. So the zero of these shifts is unsure by about that much, and those from the blank were mostly more negative than the measured ones.", "threshold_shift_of_all_cells_V": {"mean": -1.201, "standard_error": 0.093, "cells": 127, "mean_from_the_stack_with_no_layer": -0.94}, "r2SCAN": {"vacuum_step_hafnia_less_silica_eV": 0.527, "slab_gap_eV": 3.432, "highest_filled_state_shares": {"Si": 0.0, "O": 0.95, "Hf": 0.05, "Ba": 0.0, "B": 0.0}, "lowest_empty_state_shares": {"Si": 0.21, "O": 0.6, "Hf": 0.0, "Ba": 0.18, "B": 0.0}, "threshold_shift_V": -1.794, "largest_force_left_eV_per_angstrom": 0.095, "dopants": {"B": {"effective_coordination_number": 2.95, "oxygen_bond_angstrom": 1.368, "share_of_its_oxygens_on_Si": 0.17, "share_of_its_oxygens_on_Hf": 0.83}, "Ba": {"effective_coordination_number": 5.43, "oxygen_bond_angstrom": 2.731, "share_of_its_oxygens_on_Si": 0.72, "share_of_its_oxygens_on_Hf": 0.52}}, "Si_O_Si_bridges": 41, "oxygens_on_one_Si": 16, "O_O_bonds": 0}, "structure_from_the_learned_potentials": {"cell_angstrom": [10.5, 10.5, 29.0], "elements": "Si O Si O O O O O O Si O O Si O O O Si O O O Si O O O Si O O O O O Si O Si Si Si Si Si Si O O O O O Si Si O O O Si O O Si O Si Si O O Si O Si O O O O Si O O O O O Si O O O O Hf O O O O Hf O O Hf O Hf Hf O O O O O Hf O Hf O Hf O Hf Hf Hf O Hf O Hf O Hf O Hf O O Hf O O Hf O Hf O O O O O O Hf Hf Hf Hf O O O O Hf O O O O O O O O O Hf O O Ba Ba Ba O Ba O O O O O Ba O O B B O Ba", "tags": "11010110011110111000000011111010111100011100100100101001100110111001000112222112122212121111211211121212221122211211221112111221122222221111221211111111111111111", "positions_angstrom": [[9.864, 7.728, 13.607], [0.074, 9.165, 13.994], [9.562, 9.841, 6.297], [8.658, 10.476, 11.711], [8.583, 8.67, 5.689], [0.436, 3.844, 12.763], [2.235, 2.881, 14.419], [3.155, 3.699, 7.852], [9.185, 4.072, 5.592], [4.232, 6.734, 13.629], [2.591, 10.473, 10.006], [0.336, 0.772, 10.339], [8.098, 8.149, 9.436], [2.905, 9.26, 7.585], [4.647, 1.274, 13.911], [6.1, 3.184, 9.934], [2.889, 9.142, 9.192], [1.441, 1.63, 7.288], [7.373, 2.01, 5.772], [2.531, 6.176, 7.302], [7.741, 3.559, 6.223], [5.068, 5.57, 7.582], [2.299, 7.861, 5.361], [6.284, 1.317, 8.043], [1.947, 1.502, 10.459], [1.377, 2.868, 9.594], [9.158, 9.407, 9.442], [3.685, 6.989, 11.972], [5.911, 1.35, 11.657], [8.574, 0.166, 7.314], [6.074, 0.923, 13.234], [7.752, 3.458, 7.879], [3.392, 7.152, 10.411], [7.146, 2.376, 8.962], [4.978, 2.532, 11.032], [2.248, 2.329, 16.393], [7.122, 0.737, 6.787], [2.515, 6.272, 5.684], [0.587, 4.054, 7.307], [1.9, 1.645, 12.106], [3.609, 2.111, 10.33], [3.524, 5.675, 9.717], [2.121, 0.061, 5.384], [1.067, 1.28, 5.719], [7.654, 9.257, 12.09], [4.037, 5.784, 5.207], [10.129, 0.573, 5.384], [1.98, 7.896, 9.965], [3.575, 5.255, 8.136], [0.416, 9.106, 6.809], [4.766, 3.659, 12.181], [7.108, 8.424, 6.388], [8.458, 8.041, 12.791], [5.492, 5.781, 6.021], [1.964, 9.177, 6.258], [7.046, 8.587, 10.69], [4.273, 8.329, 9.676], [1.657, 3.068, 8.024], [7.347, 8.009, 7.947], [1.062, 2.477, 13.287], [8.614, 6.695, 9.863], [6.373, 9.893, 6.228], [3.564, 7.931, 14.464], [3.636, 5.303, 14.136], [9.301, 0.354, 10.256], [0.985, 2.749, 5.01], [1.237, 5.369, 5.136], [8.369, 1.618, 9.705], [6.233, 7.219, 5.755], [6.572, 4.59, 5.695], [0.334, 4.105, 5.707], [6.503, 9.846, 13.08], [0.845, 9.018, 16.651], [2.341, 8.212, 22.17], [0.578, 3.278, 23.985], [4.09, 7.098, 22.457], [5.836, 5.692, 21.971], [7.665, 9.556, 20.202], [3.768, 4.537, 19.288], [7.594, 0.472, 23.922], [5.974, 0.323, 19.9], [4.086, 3.282, 23.983], [0.585, 0.47, 23.928], [4.084, 1.847, 22.458], [7.526, 6.576, 20.276], [0.59, 7.095, 22.463], [9.457, 5.618, 19.852], [7.582, 3.281, 23.981], [4.378, 1.662, 20.225], [0.518, 6.93, 20.318], [0.49, 7.015, 12.688], [7.207, 1.715, 14.116], [9.332, 4.431, 23.558], [7.752, 2.836, 16.206], [4.342, 2.727, 18.539], [2.328, 0.435, 21.973], [9.416, 0.227, 19.851], [0.127, 1.415, 14.035], [4.254, 3.325, 14.18], [2.332, 4.43, 23.558], [2.353, 5.954, 19.797], [5.834, 2.963, 22.163], [7.23, 8.144, 18.753], [4.083, 5.722, 23.924], [0.58, 1.845, 22.456], [4.096, 8.53, 23.985], [5.613, 5.585, 19.761], [0.33, 1.747, 20.341], [5.835, 4.432, 23.552], [7.59, 8.531, 23.983], [5.841, 8.215, 22.162], [0.092, 0.004, 15.46], [0.842, 4.558, 19.586], [9.333, 5.691, 21.977], [0.461, 2.819, 18.673], [6.18, 3.861, 18.825], [9.343, 9.683, 23.554], [9.344, 8.213, 22.17], [5.478, 9.206, 18.889], [9.208, 6.856, 18.303], [5.99, 6.605, 18.146], [0.595, 8.528, 23.99], [7.18, 8.601, 16.686], [0.314, 8.154, 18.328], [7.67, 2.56, 18.19], [7.585, 1.847, 22.452], [5.843, 9.68, 23.553], [7.618, 1.641, 20.175], [0.456, 9.55, 19.646], [5.838, 0.438, 21.971], [7.581, 5.724, 23.93], [7.59, 7.098, 22.457], [4.087, 0.472, 23.926], [2.331, 2.959, 22.173], [9.339, 0.438, 21.967], [2.326, 5.687, 21.975], [4.104, 6.86, 20.356], [0.924, 3.281, 16.642], [9.017, 3.965, 18.807], [2.071, 7.073, 18.173], [0.584, 5.72, 23.935], [2.342, 9.681, 23.558], [5.915, 1.387, 18.091], [9.332, 2.965, 22.165], [2.289, 9.46, 12.782], [6.449, 5.794, 11.207], [7.184, 6.104, 15.721], [2.397, 2.095, 18.163], [0.215, 5.424, 10.774], [6.13, 3.73, 14.791], [1.99, 0.776, 15.978], [3.805, 2.959, 16.344], [8.662, 10.328, 15.846], [5.816, 6.628, 13.486], [1.123, 5.418, 15.011], [9.473, 6.807, 14.861], [8.879, 9.389, 18.028], [8.23, 9.467, 16.766], [7.052, 2.73, 15.047], [9.462, 1.471, 18.162], [3.619, 9.017, 16.947]]}, "structure_after_r2SCAN": {"cell_angstrom": [10.5, 10.5, 29.0], "elements": "Si O Si O O O O O O Si O O Si O O O Si O O O Si O O O Si O O O O O Si O Si Si Si Si Si Si O O O O O Si Si O O O Si O O Si O Si Si O O Si O Si O O O O Si O O O O O Si O O O O Hf O O O O Hf O O Hf O Hf Hf O O O O O Hf O Hf O Hf O Hf Hf Hf O Hf O Hf O Hf O Hf O O Hf O O Hf O Hf O O O O O O Hf Hf Hf Hf O O O O Hf O O O O O O O O O Hf O O Ba Ba Ba O Ba O O O O O Ba O O B B O Ba", "tags": "11010110011110111000000011111010111100011100100100101001100110111001000112222112122212121111211211121212221122211211221112111221122222221111221211111111111111111", "positions_angstrom": [[9.729, 7.719, 13.552], [-0.104, 9.198, 13.831], [9.562, 9.841, 6.297], [8.455, 10.435, 11.716], [8.583, 8.67, 5.689], [0.143, 3.854, 12.622], [1.935, 2.858, 14.291], [3.155, 3.699, 7.852], [9.185, 4.072, 5.592], [4.036, 6.648, 13.576], [2.369, 10.437, 9.994], [0.172, 0.822, 10.396], [8.049, 8.12, 9.443], [2.905, 9.26, 7.585], [4.377, 1.164, 13.672], [5.983, 3.19, 9.852], [2.798, 9.14, 9.194], [1.441, 1.63, 7.288], [7.373, 2.01, 5.772], [2.531, 6.176, 7.302], [7.741, 3.559, 6.223], [5.068, 5.57, 7.582], [2.299, 7.861, 5.361], [6.284, 1.317, 8.043], [1.792, 1.496, 10.425], [1.264, 2.872, 9.562], [9.073, 9.408, 9.474], [3.544, 7.006, 11.956], [5.717, 1.25, 11.46], [8.574, 0.166, 7.314], [5.828, 0.819, 13.038], [7.752, 3.458, 7.879], [3.35, 7.17, 10.393], [7.095, 2.396, 8.954], [4.829, 2.485, 10.875], [1.939, 2.211, 16.078], [7.122, 0.737, 6.787], [2.515, 6.272, 5.684], [0.587, 4.054, 7.307], [1.776, 1.746, 12.05], [3.469, 2.04, 10.176], [3.539, 5.693, 9.703], [2.121, 0.061, 5.384], [1.067, 1.28, 5.719], [7.478, 9.181, 12.05], [4.037, 5.784, 5.207], [10.129, 0.573, 5.384], [1.923, 7.83, 9.858], [3.575, 5.255, 8.136], [0.416, 9.106, 6.809], [4.591, 3.591, 12.025], [7.108, 8.424, 6.388], [8.285, 7.966, 12.753], [5.492, 5.781, 6.021], [1.964, 9.177, 6.258], [6.935, 8.507, 10.635], [4.201, 8.407, 9.728], [1.657, 3.068, 8.024], [7.347, 8.009, 7.947], [0.752, 2.492, 13.154], [8.597, 6.677, 9.851], [6.373, 9.893, 6.228], [3.341, 7.793, 14.458], [3.387, 5.201, 13.957], [9.161, 0.344, 10.304], [0.985, 2.749, 5.01], [1.237, 5.369, 5.136], [8.267, 1.629, 9.748], [6.233, 7.219, 5.755], [6.572, 4.59, 5.695], [0.334, 4.105, 5.707], [6.235, 9.738, 12.94], [0.496, 9.035, 16.484], [1.954, 8.012, 21.845], [0.191, 3.079, 23.66], [3.702, 6.898, 22.132], [5.448, 5.492, 21.646], [7.291, 9.374, 19.897], [3.391, 4.359, 18.951], [7.207, 0.272, 23.597], [5.608, 0.147, 19.595], [3.698, 3.083, 23.658], [0.197, 0.27, 23.603], [3.696, 1.648, 22.134], [7.146, 6.393, 19.961], [0.202, 6.896, 22.138], [9.083, 5.415, 19.542], [7.194, 3.082, 23.656], [4.0, 1.462, 19.902], [0.128, 6.73, 19.975], [0.342, 6.975, 12.661], [6.954, 1.629, 13.891], [8.945, 4.231, 23.233], [7.516, 2.769, 15.944], [3.993, 2.549, 18.235], [1.941, 0.235, 21.648], [9.054, 0.022, 19.537], [-0.206, 1.419, 13.844], [3.973, 3.24, 13.976], [1.944, 4.23, 23.233], [1.961, 5.757, 19.468], [5.446, 2.763, 21.838], [6.839, 7.959, 18.476], [3.695, 5.522, 23.6], [0.192, 1.645, 22.131], [3.709, 8.331, 23.66], [5.218, 5.396, 19.454], [-0.04, 1.528, 20.014], [5.448, 4.232, 23.227], [7.202, 8.331, 23.658], [5.453, 8.015, 21.837], [-0.283, 0.005, 15.3], [0.469, 4.351, 19.286], [8.946, 5.491, 21.652], [0.107, 2.614, 18.371], [5.825, 3.677, 18.524], [8.956, 9.484, 23.229], [8.956, 8.013, 21.845], [5.094, 9.014, 18.632], [8.809, 6.621, 17.967], [5.607, 6.415, 17.849], [0.207, 8.328, 23.666], [6.792, 8.391, 16.405], [-0.104, 7.966, 18.014], [7.317, 2.369, 17.91], [7.198, 1.647, 22.127], [5.455, 9.48, 23.228], [7.263, 1.454, 19.85], [0.053, 9.305, 19.385], [5.45, 0.239, 21.646], [7.194, 5.524, 23.605], [7.202, 6.898, 22.132], [3.699, 0.272, 23.602], [1.944, 2.759, 21.848], [8.951, 0.238, 21.642], [1.939, 5.487, 21.65], [3.7, 6.678, 20.017], [0.573, 3.118, 16.365], [8.668, 3.755, 18.506], [1.617, 6.81, 17.776], [0.196, 5.52, 23.61], [1.954, 9.481, 23.234], [5.565, 1.2, 17.77], [8.945, 2.766, 21.84], [2.298, 9.639, 12.948], [6.562, 5.674, 11.37], [7.071, 5.864, 15.652], [2.051, 1.9, 17.833], [0.245, 5.495, 10.695], [5.841, 3.618, 14.578], [1.741, 0.654, 15.597], [3.514, 2.833, 16.099], [8.274, 10.106, 15.527], [5.624, 6.525, 13.484], [0.986, 5.452, 15.063], [9.36, 6.853, 14.856], [8.5, 9.178, 17.722], [7.844, 9.254, 16.455], [6.783, 2.637, 14.818], [9.129, 1.251, 17.801], [3.234, 8.896, 16.839]]}, "run_times": ["melt and quench of 2 cells with the learned potential PET-MAD, 64 runs (161 atoms): 2,412 to 5,776 s each on 4 vCPUs (AMD EPYC, Intel Xeon).", "r²SCAN relaxation, 127 runs (161 atoms): 145 to 1,361 s each on 16 vCPUs (AMD EPYC, Intel Xeon).", "HSE06 single point, 4 runs (161 atoms): 415 to 1,049 s each on 16 vCPUs (AMD EPYC, Intel Xeon)."]}